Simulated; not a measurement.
{"material": "amorphous Al₅₉La₄₁ oxide", "nominal_atomic_percent": {"Al": 23.6, "La": 16.4, "O": 60.0}, "how_its_cells_were_made": "The learned potential PET-MAD-S 1.6 cooled 6 melts of about 100 atoms (starting temperature 3500 to 3800 K) at 76 to 83 K/ps, with its pressure corrected to DFT's, to 45% of their starting temperature, and then to 300 K in a few ps. VASP, in r²SCAN+rVV10 without spin, then relaxed each glass's atoms and volume at 0 K. Springs kept the hot anions from pairing. So fast a quench leaves more disorder than a real glass has, and the composition may really crystallise or unmix.", "cell": "Number 2 of 6. One cell's values scatter about the glass's.", "atoms_in_the_cell": {"Al": 23, "La": 17, "O": 60}, "structure": {"method": "A learned potential's quench, last relaxed in r²SCAN+rVV10 by our DFT code.", "cubic_cell_side_angstrom": 11.188, "positions_angstrom": {"Al": [[4.07, 7.46, 10.27], [7.72, 9.66, 1.03], [9.29, 0.56, 8.61], [4.77, 3.01, 2.34], [7.48, 8.95, 4.03], [4.4, 8.43, 7.26], [8.57, 0.54, 2.87], [1.4, 6.71, 11.08], [1.75, 10.79, 11.16], [7.76, 3.16, 1.91], [9.93, 10.75, 0.07], [6.2, 2.42, 11.01], [7.66, 5.24, 4.37], [5.63, 7.27, 5.01], [6.68, 2.05, 8.07], [1.71, 8.4, 5.26], [0.6, 2.02, 9.16], [2.94, 10.3, 3.01], [0.96, 2.7, 6.28], [4.21, 4.76, 0.02], [0.29, 0.61, 2.28], [4.63, 9.6, 0.75], [2.72, 2.04, 3.74]], "La": [[1.29, 9.68, 8.11], [9.56, 4.35, 10.34], [1.44, 5.55, 8.27], [10.93, 8.57, 2.81], [6.52, 10.04, 8.88], [6.63, 6.49, 1.25], [6.8, 6.1, 8.47], [9.06, 3.65, 6.79], [1.43, 3.23, 0.83], [5.3, 0.18, 5.06], [9.67, 7.98, 9.7], [10.83, 3.92, 3.58], [4.52, 4.16, 5.79], [3.64, 2.1, 8.72], [9.93, 11.01, 5.59], [9.84, 7.17, 6.16], [2.9, 6.44, 2.68]], "O": [[3.05, 0.35, 4.24], [9.44, 9.11, 0.73], [10.04, 2.08, 9.02], [8.03, 6.41, 10.66], [0.58, 7.16, 4.66], [3.37, 10.18, 10.83], [5.35, 7.03, 6.71], [3.24, 2.28, 2.0], [0.87, 3.66, 9.69], [10.39, 3.96, 1.26], [6.17, 2.22, 1.64], [4.59, 3.16, 10.67], [4.35, 7.82, 0.81], [2.76, 8.16, 6.67], [7.29, 3.63, 8.44], [7.96, 0.93, 7.49], [10.46, 10.76, 7.8], [7.27, 6.95, 4.44], [1.08, 7.46, 1.4], [8.78, 10.71, 9.89], [4.51, 10.29, 2.32], [1.77, 1.14, 10.21], [1.62, 4.65, 2.78], [4.66, 2.6, 4.05], [4.89, 8.26, 8.96], [11.15, 6.19, 10.26], [6.13, 1.32, 9.62], [2.3, 2.97, 5.21], [7.36, 8.55, 2.32], [5.3, 1.96, 6.98], [9.33, 5.17, 4.9], [7.6, 10.89, 4.08], [4.52, 6.15, 4.3], [5.84, 9.0, 4.76], [10.62, 2.09, 5.59], [0.97, 1.95, 3.08], [8.28, 0.11, 1.22], [7.65, 3.4, 0.14], [10.23, 10.98, 3.15], [1.58, 10.64, 1.83], [9.18, 8.81, 4.61], [6.29, 9.58, 0.03], [0.3, 4.28, 6.76], [7.9, 8.27, 8.18], [8.73, 2.26, 3.04], [1.45, 1.7, 7.65], [2.38, 7.44, 9.8], [0.66, 9.72, 5.72], [6.89, 4.41, 5.69], [0.32, 9.97, 10.44], [4.84, 10.15, 7.11], [2.43, 8.77, 3.7], [5.1, 5.96, 10.32], [9.14, 5.66, 7.99], [4.78, 4.72, 1.7], [7.53, 4.74, 2.69], [0.1, 7.76, 7.9], [10.88, 0.92, 0.7], [2.57, 5.34, 0.18], [3.42, 4.21, 7.9]]}}, "density": {"method": "The volume that VASP's r²SCAN+rVV10 gave after the learned potential's quench.", "known_error": "It was 4% from the measured density (root mean square) in 45 oxide glasses and dense films.", "g_per_cm3": 4.67}, "thermal_conductivity": {"method": "Calculated by the harmonic theory of Allen and Feldman, in r²SCAN+rVV10 without spin, by our plane-wave PAW DFT code. That relaxed the cell's atoms again at its volume, to 0.003 eV/Å, and found its force constants by perturbation theory, at 500 eV and Γ. They were interpolated to 4×4×4 wavevectors, with the long-ranged forces of the Born charges. A mode's diffusivity sums its couplings to the others by the heat flux, and we gave that sum's delta function a Gaussian's standard deviation of 1.1 meV, which is four spacings of the lower half of the modes. The modes have Bose–Einstein statistics, and the structure is frozen at every temperature. Anharmonicity, the long free paths of sound waves, any electrons' heat and a film's interfaces are left out.", "known_error": "It usually reads low, and it failed its check on films. For about 55 bulk oxide glasses at room temperature, it gave a median 0.8 of the measured value, and 0.65 to 1.1 for eight in ten. About a quarter of those were measured as diffusivities, which we multiplied by our own heat capacities. For 19 oxide and nitride films the median was 0.8 too, but that range was 0.5 to 1.6, and it predicted the changes between one laboratory's films no better than assuming none. In–Zn and In–Ga–Zn oxides read 0.45 to 0.75, and no oxide of Hf or Zr could be checked. Other temperatures are nearly unchecked, and the cold values can be much lower still, as Si₃N₄'s was at 100 K.", "at_300_k_w_per_m_k": 0.794, "along_x_y_and_z_at_300_k_w_per_m_k": [0.85, 0.696, 0.837], "by_temperature_w_per_m_k": {"100 K": 0.388, "150 K": 0.546, "200 K": 0.658, "250 K": 0.737, "300 K": 0.794, "400 K": 0.866, "500 K": 0.906, "600 K": 0.931}}, "dielectric_response": {"method": "Perturbation theory in r²SCAN+rVV10 by our DFT code, on a shifted 2×2×2 mesh, with the ions' part from the harmonic modes at Γ. One soft mode can dominate that part in a cell.", "known_error": "These weren't themselves checked against measurements. In 356 oxide cells both constants were a median 2% above those of a method in VASP, whose static constant erred by about 25% against measured oxides. That one was 1.6 to 1.8 times too high for five of nine films with much La or Zr, and only 0.4 to 0.6 of the four highest measured constants, those of Nb₂O₅, SrTa₂O₆, LaLuO₃ and a bismuth borate.", "electronic_dielectric_constant": 3.41, "static_dielectric_constant": 14.8, "mean_born_charges_e": {"Al": 2.66, "La": 3.94, "O": -2.14}}, "run_times": ["r²SCAN+rVV10 relaxation, perturbation theory with a field and Allen–Feldman sums in our DFT code (100 atoms): 550 s on 16 vCPUs (AMD EPYC)."]}